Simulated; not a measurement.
{"formula": "La2Ru", "space_group": "Pnma", "property": "optical response and colour of a metal", "method": {"name": "r²SCAN", "program": "dft", "known_error": "In our tests on 21 metals, its reflectance near 633 nm missed the measured one by 4 percentage points in the median, but by 19 to 28 in copper, TiN and AuAl₂, and in an earlier test by 38 in VN."}, "notes": ["The spectrum is that of independent particles, without local fields or spin–orbit coupling. The free electrons' damping isn't calculated, but taken as 0.1 eV. The transitions between bands are smeared by 0.1 eV, and their lifetimes, which would smooth peaks and dips, are left out.", "A reflectance is a flat surface's at normal incidence, and the colour is that of its mirror reflection in daylight. They and ε are means over polarisations. The film is free-standing and has that mean ε, and the sunlight is AM1.5G. The sphere is far smaller than the wavelength, and a value for a range is a mean over photon energy. The dip is the lowest clear local minimum from 390 to 750 nm, and its place is only rough.", "r²SCAN misplaces the f levels of La, so the transitions from or to them are unreliable.", "The lowest plasmon is taken as the first energy at which ε₁ rises through zero with an ε₂ under 2, or under 5 if that zero is sharp. The strongest peak of energy loss can lie far higher. Over 8 eV ε₁ often grazes zero, so the plasmon can be many eV wide, and another zero could have counted. Its energy hasn't been tested against measurement."], "structure": {"cell": {"a": 7.353, "b": 5.387, "c": 8.454}, "sites": [["La", "4c", 0.033, 0.25, 0.1563], ["La", "4c", 0.1243, 0.25, 0.6068], ["Ru", "4c", 0.2455, 0.25, 0.9333]], "relaxed_in": "r²SCAN", "starting_structure": "a calculated one from the Open Quantum Materials Database"}, "values": {"unscreened_plasma_energy_of_free_electrons_eV": 2.59, "least_unscreened_plasma_energy_over_polarisations_eV": 2.51, "polarisation_of_plasmon_and_onset": "none, as they are those of the mean ε", "lowest_plasmon_eV": 10.69, "interband_onset_eV": null, "reflectance_percent": {"450 nm": 55, "550 nm": 51, "633 nm": 49, "650 nm": 49}, "permittivity_at_633_nm": {"ε1": 7.1, "ε2": 20}, "dip_in_reflectance": {"wavelength_nm": 650, "reflectance_percent": 49}, "interband_ε2": {"0.5 eV": 55, "0.75 eV": 33, "1 eV": 26, "1.25 eV": 24, "1.5 eV": 24, "2 eV": 20, "3 eV": 18, "5 eV": 6.9}, "colour_CIELAB": {"L*": 77, "a*": -1, "b*": -4, "C*": 4}, "sunlight_absorbed_by_an_opaque_piece_percent": 46, "daylight_through_a_10_nm_film_percent": 20, "width_of_hyperbolic_range_eV": 0.0, "absorption_of_a_small_sphere_in_water_um2_per_um3": {"400 to 700 nm": 11, "700 to 1350 nm": 5.5}, "mean_interband_ε2_from_800_to_2500_nm": 30}, "ground_state": {"method": "r²SCAN", "program": "dft", "energy_above_hull_meV_per_atom": 0, "magnetic_order": "none"}, "notes_on_the_results": {"notes": ["The free electrons' plasma energy is 2.59 eV (2.6 along a, 2.6 along b and 2.5 along c). The mean ε₁ first rises through zero at 0.80 eV, but with an ε₂ of 31 that is too damped to count as a plasmon. The lowest zero that is sharp, or has little loss, is the plasmon at 10.69 eV.", "The mean ε₂ of the transitions between bands is already over 1 at 0.3 eV, the lowest energy that is looked at, so no onset is given. A clear window, in which it stays under 1 just above the plasmon, is looked for only where the plasmon lies under 5 eV.", "At 633 nm, by axis, ε is 6.3 + 23i along a, 7.9 + 13i along b and 7.0 + 24i along c. Depending on the polarisation, it reflects 52% along a, 42% along b and 53% along c, a contrast of 12 points by the unrounded values.", "The absorption of a small sphere of it in water has no strong, clear peak between 0.5 and 5 eV, but rises to 76 μm² per μm³ by 5 eV. The sphere's plasmon needs ε₁ near −3.5 and a small ε₂.", "From 2.53 eV to 3.59 eV, ε₁ is negative for one polarisation and positive for another, and that is the widest of several such stretches. But to count as hyperbolic it has to be larger in size than ε₂ in both, and no such range is 0.05 eV wide. Within that stretch it comes nearest at 2.86 eV, where ε is −3.5 + 23i along a, 2.7 + 17i along b and −3.4 + 22i along c."]}, "run_times": {"this_property": ["r²SCAN single point with independent-particle optics (12 atoms, 200 k-points, 100-point k-mesh for the optics, 286 bands, k·p interpolation between the k-points): 3.9 min on 4 vCPUs (AMD EPYC)."]}}